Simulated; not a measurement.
{"material": "amorphous Si₀.₆Hf₀.₄O₂ on monolayer WS₂", "family": "amorphous insulators on monolayer channels", "design": {"channel": "WS2", "host": "Si", "guest": "Hf", "share": 0.4, "nitrogen": 0}, "what": "one periodic stack of amorphous Si₀.₆Hf₀.₄O₂ and monolayer WS₂, with two interfaces", "formula": "Hf16W12H8O84S24Si24", "method": "A stack is periodic, with one perfect trigonal prismatic sheet of 12 formula units between the two faces of a film of the insulator. The film was melted and quenched alone by the learned potential PET-MAD, with every mass set to 25 u, and four hydrogens on each face, which extra anions balance (two H₂O in an oxide). Restraints kept it within 21 Å, the anions apart, and each hydrogen on an anion near its face. That potential, with D3's dispersion, laid the sheet on the film and set the stack's height. Then r²SCAN+rVV10 relaxed its atoms for up to about eight steps at Γ, and r²SCAN at one other k-point lined up the sheet and the film's middle by the potentials at their atoms. The insulator's edges are medians over 6 cells of the glass alone, which PET-MAD quenched and r²SCAN relaxed. They are from PBE0 with 1/ε∞ of exact exchange, in one snapshot of PET-MAD's zero-point and 300 K vibrations. The sheet is cut from the 2H crystal, as r²SCAN+rVV10 relaxes that. Its edges are the free sheet's in HSE06, each moved as spin–orbit coupling moves r²SCAN's. The code is our DFT code, but for the crystal, the spin–orbit shifts and the glass's ε∞, which are VASP's.", "check_against_measurements": {"summary": "This method failed its check, against 20 barriers for holes by photoemission on MoS₂ and WS₂ of one or more layers. A change of insulator was 1.31 eV off (root mean square), where 0.5 was allowed and predicting no change gives 1.28. The values were 1.0 eV off, and the worst, one each of TiO₂ and ZnO, 2.5 eV. Three changes of channel on silica were 0.95 eV off, against 0.57. Six conduction edges by internal photoemission were from 0.4 eV too low to 1.4 eV too high. These figures are from before hydrogen was tethered to the anions in the melt. The channel's gap, which the barrier for electrons subtracts, is unchecked, as are the density, the permittivity and the bonds.", "properties": {}}, "caveats": ["The barriers rest on the dipoles of the film's faces, which the potential and the assumed amount of hydrogen set, and the standard errors leave that out. The potential feels no long-range field, and nothing keeps a film unpolarised. So a stack's barriers are for the film's middle, between faces whose own can differ by 2 eV. An insulator that is grown on a sheet may meet it quite differently, and its screening of the sheet's gap isn't included.", "A stack has a gap if r²SCAN gives it over 0.3 eV at its one k-point. The others are averaged in, and the mean is unsound if they are the majority.", "By our own rule, a cell is partly crystallised if its cations' strongest Bragg peak is over half a perfect crystal's. Glassy ones have 0.15 to 0.4 of it, and some lie between.", "The hybrid's gaps of these glasses can miss those of real films by about 2 eV either way. Silica's is 9.9 eV against a measured 8.9 (Afanas'ev and Stesmans, 2000).", "The quick quench leaves defects in some films, such as molecules of water, or silicon with under four anions."], "against_photoemission": "This very pair wasn't compared. In the check's SiO₂ on monolayer WS₂, the barrier for holes is 0.97 eV above one group's measured value. In the check's SiO₂ on multilayer WS₂, the insulator's conduction edge over the channel's valence edge is 0.59 eV above one group's measured value, and the barrier for holes is 0.85 eV above one group's measured value. This design may miss by another amount.", "this_stack": {"electron_barrier_ev": 2.146, "hole_barrier_ev": 3.745, "r2scan_gap_at_one_k_point_ev": 2.471}, "mean_of_all_stacks": {"electron_barrier_ev": 1.982, "hole_barrier_ev": 3.908, "percent_with_a_gap": 100.0}, "partly_crystallised": false, "strongest_bragg_peak_of_the_cations": 0.183, "closest_pair_across_without_hydrogen": {"atoms": "S–O", "angstrom": 2.87}, "hydrogens_on_no_anion": 0, "oxygens_with_two_or_more_hydrogens": 1, "silicons_with_under_four_anions": 0, "quench_ps": 13.8, "structure_from_learned_potential": {"lattice_angstrom": [[10.97, 0.0, 0.0], [-5.485, 9.5, 0.0], [0.0, 0.0, 25.402]], "sites_fractional": [["W", 0.1633, 0.659, 0.0558], ["S", 0.8279, 0.3253, 0.9952], ["S", 0.8293, 0.3252, 0.1178], ["W", 0.3284, 0.9916, 0.0566], ["S", 0.9955, 0.6583, 0.9948], ["S", 0.997, 0.6597, 0.1174], ["W", 0.1621, 0.159, 0.0557], ["S", 0.8298, 0.8254, 0.9941], ["S", 0.8292, 0.8262, 0.1171], ["W", 0.3294, 0.4921, 0.0557], ["S", 0.9959, 0.1594, 0.994], ["S", 0.9948, 0.1587, 0.1168], ["W", 0.4969, 0.8254, 0.0548], ["S", 0.1618, 0.4918, 0.9944], ["S", 0.1625, 0.4926, 0.1173], ["W", 0.4945, 0.3251, 0.0568], ["S", 0.1628, 0.992, 0.9945], ["S", 0.1619, 0.9923, 0.1176], ["W", 0.6624, 0.6593, 0.0557], ["S", 0.3294, 0.3252, 0.9944], ["S", 0.3278, 0.3255, 0.1177], ["W", 0.8287, 0.9921, 0.0553], ["S", 0.4961, 0.6579, 0.9937], ["S", 0.496, 0.6596, 0.117], ["W", 0.6618, 0.1585, 0.0565], ["S", 0.3288, 0.8262, 0.994], ["S", 0.3317, 0.8252, 0.1163], ["W", 0.8294, 0.4918, 0.0564], ["S", 0.4937, 0.1585, 0.9964], ["S", 0.495, 0.1582, 0.1181], ["W", 0.9959, 0.8259, 0.0559], ["S", 0.6626, 0.4909, 0.995], ["S", 0.6628, 0.4932, 0.1173], ["W", 0.9955, 0.3254, 0.0559], ["S", 0.6631, 0.9942, 0.994], ["S", 0.6621, 0.9913, 0.1171], ["O", 0.5967, 0.9437, 0.5478], ["O", 0.6894, 0.3228, 0.8125], ["O", 0.1064, 0.3352, 0.5178], ["O", 0.8274, 0.3323, 0.4413], ["Si", 0.7865, 0.525, 0.5534], ["Si", 0.5849, 0.0108, 0.273], ["O", 0.5455, 0.2944, 0.7281], ["O", 0.9079, 0.8458, 0.548], ["Hf", 0.3369, 0.4703, 0.685], ["O", 0.3663, 0.5648, 0.4147], ["Si", 0.0167, 0.6553, 0.473], ["O", 0.7943, 0.3855, 0.5673], ["Hf", 0.4346, 0.4263, 0.5686], ["Si", 0.3689, 0.906, 0.8003], ["Si", 0.8752, 0.0368, 0.3181], ["O", 0.0223, 0.1806, 0.3074], ["Si", 0.7196, 0.9162, 0.8145], ["O", 0.9742, 0.1762, 0.6775], ["Si", 0.7523, 0.2975, 0.6215], ["O", 0.0047, 0.8985, 0.3886], ["O", 0.6757, 0.0586, 0.4438], ["O", 0.4976, 0.6396, 0.7333], ["Si", 0.9302, 0.4349, 0.3962], ["O", 0.6102, 0.1617, 0.8974], ["O", 0.1764, 0.5979, 0.2861], ["Si", 0.1871, 0.2457, 0.3245], ["O", 0.3846, 0.3256, 0.4852], ["O", 0.1526, 0.1454, 0.8587], ["O", 0.4871, 0.63, 0.6265], ["O", 0.3297, 0.7339, 0.3648], ["Si", 0.4155, 0.7322, 0.6332], ["O", 0.0133, 0.9104, 0.7926], ["O", 0.5293, 0.8654, 0.6641], ["Si", 0.9727, 0.8284, 0.3301], ["O", 0.3579, 0.5212, 0.8228], ["O", 0.1119, 0.6064, 0.5053], ["O", 0.85, 0.0333, 0.3808], ["Si", 0.4298, 0.7368, 0.4139], ["O", 0.8696, 0.6256, 0.6013], ["O", 0.0964, 0.0864, 0.6097], ["O", 0.3617, 0.9209, 0.8653], ["Si", 0.674, 0.2029, 0.4532], ["O", 0.5482, 0.3451, 0.3283], ["O", 0.6159, 0.1252, 0.2275], ["Si", 0.4355, 0.8679, 0.5269], ["O", 0.875, 0.241, 0.7648], ["O", 0.7577, 0.4356, 0.2316], ["O", 0.7413, 0.9229, 0.751], ["O", 0.0603, 0.0436, 0.4768], ["O", 0.4707, 0.0292, 0.3164], ["O", 0.2664, 0.6216, 0.6608], ["O", 0.4761, 0.0686, 0.7834], ["O", 0.6274, 0.495, 0.5489], ["O", 0.9904, 0.5976, 0.4124], ["Hf", 0.2853, 0.3144, 0.8119], ["Hf", 0.0362, 0.5333, 0.6864], ["Si", 0.4634, 0.6697, 0.795], ["O", 0.3168, 0.3329, 0.7367], ["O", 0.736, 0.0323, 0.2929], ["O", 0.5915, 0.8211, 0.395], ["Si", 0.4842, 0.263, 0.6701], ["Si", 0.5348, 0.2381, 0.7871], ["Hf", 0.2839, 0.8181, 0.2886], ["O", 0.8818, 0.0741, 0.5446], ["Hf", 0.9748, 0.8219, 0.6197], ["O", 0.7636, 0.9137, 0.6219], ["O", 0.8398, 0.3872, 0.6715], ["O", 0.2147, 0.2995, 0.3865], ["Hf", 0.7416, 0.4706, 0.3055], ["Hf", 0.1853, 0.5267, 0.5565], ["O", 0.8665, 0.7954, 0.69], ["O", 0.4755, 0.3997, 0.6484], ["O", 0.0701, 0.732, 0.671], ["O", 0.586, 0.2333, 0.6323], ["O", 0.9823, 0.5812, 0.755], ["O", 0.8438, 0.6673, 0.3266], ["O", 0.4079, 0.7816, 0.7901], ["O", 0.4723, 0.8523, 0.258], ["O", 0.7811, 0.8943, 0.4694], ["O", 0.6104, 0.2075, 0.5092], ["O", 0.4346, 0.2719, 0.8238], ["Si", 0.0249, 0.0454, 0.8202], ["O", 0.8469, 0.3962, 0.341], ["Hf", 0.4142, 0.1527, 0.4937], ["O", 0.12, 0.8396, 0.3127], ["O", 0.9051, 0.9129, 0.2987], ["O", 0.6582, 0.0133, 0.8337], ["O", 0.0395, 0.4241, 0.6096], ["Hf", 0.0292, 0.2288, 0.604], ["Si", 0.9118, 0.9605, 0.5105], ["O", 0.3529, 0.1967, 0.5665], ["Si", 0.7265, 0.953, 0.4226], ["Hf", 0.2525, 0.3811, 0.4621], ["O", 0.6121, 0.7505, 0.8278], ["O", 0.8704, 0.9919, 0.8456], ["Si", 0.2424, 0.0802, 0.6097], ["Hf", 0.6806, 0.8058, 0.689], ["O", 0.7812, 0.1646, 0.6088], ["Si", 0.7356, 0.0114, 0.5833], ["O", 0.1803, 0.9181, 0.5973], ["O", 0.3269, 0.1264, 0.6653], ["O", 0.099, 0.8243, 0.4692], ["O", 0.2434, 0.3757, 0.6124], ["Hf", 0.2358, 0.512, 0.3483], ["Si", 0.11, 0.9562, 0.4377], ["Hf", 0.4176, 0.158, 0.3541], ["O", 0.544, 0.1973, 0.4187], ["O", 0.1264, 0.4145, 0.7211], ["O", 0.4172, 0.7881, 0.4713], ["Si", 0.005, 0.2486, 0.7342], ["O", 0.3607, 0.5302, 0.5228], ["O", 0.2523, 0.1455, 0.3161], ["O", 0.2766, 0.0651, 0.4242], ["O", 0.8618, 0.5884, 0.4974], ["O", 0.3685, 0.9645, 0.5183], ["O", 0.2329, 0.8433, 0.2178], ["O", 0.2645, 0.3987, 0.2952], ["O", 0.9413, 0.3054, 0.8835], ["Hf", 0.031, 0.7747, 0.7445], ["O", 0.3542, 0.7495, 0.5743], ["Hf", 0.784, 0.2202, 0.8335], ["O", 0.0681, 0.1773, 0.7757], ["O", 0.0667, 0.4174, 0.3909], ["O", 0.2246, 0.8561, 0.7698], ["H", 0.7281, 0.4555, 0.1984], ["H", 0.1524, 0.854, 0.2118], ["H", 0.6866, 0.2239, 0.2291], ["H", 0.1465, 0.5479, 0.2532], ["H", 0.9764, 0.2584, 0.9055], ["H", 0.5755, 0.2269, 0.8963], ["H", 0.3294, 0.8371, 0.886], ["H", 0.5287, 0.0691, 0.8886]]}, "structure_after_r2scan": {"lattice_angstrom": [[10.97, 0.0, 0.0], [-5.485, 9.5, 0.0], [0.0, 0.0, 25.402]], "sites_fractional": [["W", 0.1286, 0.6249, 0.057], ["S", 0.7938, 0.2914, 0.9967], ["S", 0.7951, 0.2914, 0.1197], ["W", 0.2941, 0.9573, 0.0579], ["S", 0.9609, 0.6244, 0.9956], ["S", 0.9633, 0.6263, 0.1193], ["W", 0.1283, 0.1253, 0.0576], ["S", 0.7948, 0.7918, 0.9955], ["S", 0.795, 0.7923, 0.1192], ["W", 0.2954, 0.4585, 0.0577], ["S", 0.9621, 0.1257, 0.9957], ["S", 0.9612, 0.1248, 0.1194], ["W", 0.4624, 0.7917, 0.0567], ["S", 0.1287, 0.4578, 0.9958], ["S", 0.1286, 0.4591, 0.1194], ["W", 0.4608, 0.2911, 0.0583], ["S", 0.1283, 0.9586, 0.9958], ["S", 0.1275, 0.9581, 0.1193], ["W", 0.6285, 0.6254, 0.0575], ["S", 0.2954, 0.2917, 0.9959], ["S", 0.2942, 0.2917, 0.1198], ["W", 0.7949, 0.9587, 0.0573], ["S", 0.4619, 0.6243, 0.9954], ["S", 0.4621, 0.6259, 0.1192], ["W", 0.6274, 0.1247, 0.0582], ["S", 0.2951, 0.7921, 0.9952], ["S", 0.2963, 0.79, 0.1183], ["W", 0.7953, 0.4585, 0.058], ["S", 0.4598, 0.1244, 0.997], ["S", 0.4599, 0.1236, 0.1201], ["W", 0.9613, 0.7917, 0.0574], ["S", 0.628, 0.4574, 0.9963], ["S", 0.6281, 0.4588, 0.1196], ["W", 0.9616, 0.2918, 0.0578], ["S", 0.6289, 0.9602, 0.9954], ["S", 0.6279, 0.9574, 0.1193], ["O", 0.6042, 0.9485, 0.5469], ["O", 0.7086, 0.3366, 0.808], ["O", 0.1032, 0.3449, 0.5183], ["O", 0.841, 0.3443, 0.4448], ["Si", 0.7764, 0.5334, 0.5556], ["Si", 0.5944, 0.0207, 0.2744], ["O", 0.5612, 0.3086, 0.7244], ["O", 0.9273, 0.8644, 0.5451], ["Hf", 0.3469, 0.4757, 0.6836], ["O", 0.3805, 0.5735, 0.414], ["Si", 0.0228, 0.6724, 0.4773], ["O", 0.8121, 0.4129, 0.5733], ["Hf", 0.4314, 0.4297, 0.5661], ["Si", 0.3869, 0.9183, 0.7881], ["Si", 0.8868, 0.0466, 0.3165], ["O", 0.0348, 0.1891, 0.3043], ["Si", 0.7342, 0.9244, 0.8155], ["O", 0.9698, 0.1781, 0.6789], ["Si", 0.7617, 0.3072, 0.6232], ["O", 0.0161, 0.9132, 0.3896], ["O", 0.6873, 0.0705, 0.4444], ["O", 0.516, 0.6493, 0.7299], ["Si", 0.9464, 0.4505, 0.4011], ["O", 0.5953, 0.1665, 0.8918], ["O", 0.185, 0.6069, 0.2869], ["Si", 0.1996, 0.2559, 0.3224], ["O", 0.3694, 0.322, 0.4855], ["O", 0.1681, 0.158, 0.8578], ["O", 0.4852, 0.629, 0.621], ["O", 0.3386, 0.7411, 0.3653], ["Si", 0.423, 0.7373, 0.6317], ["O", 0.0511, 0.9162, 0.7954], ["O", 0.5416, 0.8702, 0.6616], ["Si", 0.9832, 0.8376, 0.3321], ["O", 0.3724, 0.5273, 0.818], ["O", 0.1176, 0.6224, 0.5091], ["O", 0.8595, 0.0485, 0.379], ["Si", 0.4397, 0.7445, 0.4138], ["O", 0.8103, 0.6372, 0.6045], ["O", 0.0999, 0.0902, 0.6129], ["O", 0.3527, 0.931, 0.8508], ["Si", 0.6868, 0.2147, 0.4556], ["O", 0.5678, 0.3554, 0.3302], ["O", 0.6217, 0.1431, 0.2326], ["Si", 0.4421, 0.8761, 0.5266], ["O", 0.8978, 0.2441, 0.7732], ["O", 0.789, 0.4588, 0.2339], ["O", 0.748, 0.9382, 0.7512], ["O", 0.0727, 0.0642, 0.4751], ["O", 0.4826, 0.0371, 0.3196], ["O", 0.276, 0.6293, 0.6617], ["O", 0.511, 0.0806, 0.7766], ["O", 0.6134, 0.4698, 0.5391], ["O", 0.9936, 0.6103, 0.4173], ["Hf", 0.3027, 0.3195, 0.809], ["Hf", 0.0441, 0.5329, 0.6875], ["Si", 0.4788, 0.678, 0.7918], ["O", 0.3341, 0.3395, 0.7339], ["O", 0.7483, 0.0418, 0.2903], ["O", 0.6012, 0.833, 0.3946], ["Si", 0.4917, 0.2708, 0.6676], ["Si", 0.5552, 0.2475, 0.7822], ["Hf", 0.2934, 0.8274, 0.2898], ["O", 0.8894, 0.0844, 0.5435], ["Hf", 0.9697, 0.8268, 0.6187], ["O", 0.7776, 0.9241, 0.6206], ["O", 0.8458, 0.3844, 0.6759], ["O", 0.2191, 0.3107, 0.3841], ["Hf", 0.7616, 0.4807, 0.3076], ["Hf", 0.1861, 0.5327, 0.5575], ["O", 0.889, 0.8226, 0.6926], ["O", 0.4813, 0.4054, 0.6448], ["O", 0.0486, 0.7118, 0.6634], ["O", 0.5936, 0.2401, 0.6301], ["O", 0.0181, 0.6047, 0.7563], ["O", 0.8549, 0.676, 0.3301], ["O", 0.424, 0.7904, 0.7851], ["O", 0.4816, 0.8628, 0.2589], ["O", 0.7938, 0.9064, 0.4672], ["O", 0.6246, 0.2179, 0.5122], ["O", 0.4472, 0.269, 0.8196], ["Si", 0.0461, 0.048, 0.8191], ["O", 0.8715, 0.4116, 0.3441], ["Hf", 0.4283, 0.1675, 0.4955], ["O", 0.1306, 0.8481, 0.3155], ["O", 0.9161, 0.9207, 0.2994], ["O", 0.6766, 0.0189, 0.8406], ["O", 0.0454, 0.4291, 0.6124], ["Hf", 0.0322, 0.232, 0.6063], ["Si", 0.9238, 0.976, 0.5084], ["O", 0.3523, 0.1977, 0.5669], ["Si", 0.7373, 0.966, 0.4213], ["Hf", 0.2463, 0.3874, 0.4613], ["O", 0.626, 0.7565, 0.8252], ["O", 0.8887, 0.9871, 0.8421], ["Si", 0.2449, 0.082, 0.6107], ["Hf", 0.6964, 0.8218, 0.69], ["O", 0.7874, 0.1734, 0.6071], ["Si", 0.7431, 0.0194, 0.5822], ["O", 0.1799, 0.9185, 0.5997], ["O", 0.3355, 0.1321, 0.6651], ["O", 0.109, 0.8413, 0.4712], ["O", 0.2446, 0.3773, 0.6121], ["Hf", 0.2468, 0.5199, 0.3485], ["Si", 0.1233, 0.9727, 0.4382], ["Hf", 0.4327, 0.1699, 0.3555], ["O", 0.5576, 0.2115, 0.4212], ["O", 0.1384, 0.4132, 0.7212], ["O", 0.4234, 0.7962, 0.4709], ["Si", 0.0167, 0.2485, 0.7361], ["O", 0.3575, 0.5356, 0.521], ["O", 0.269, 0.1585, 0.3166], ["O", 0.2906, 0.0771, 0.4248], ["O", 0.8715, 0.6108, 0.5042], ["O", 0.3794, 0.977, 0.5184], ["O", 0.2493, 0.8694, 0.2207], ["O", 0.2775, 0.4101, 0.2939], ["O", 0.9382, 0.3232, 0.8887], ["Hf", 0.055, 0.7905, 0.7389], ["O", 0.3598, 0.7582, 0.574], ["Hf", 0.7888, 0.2274, 0.8374], ["O", 0.0874, 0.1716, 0.771], ["O", 0.0888, 0.4407, 0.3994], ["O", 0.2599, 0.8796, 0.748], ["H", 0.7485, 0.4583, 0.2003], ["H", 0.17, 0.8817, 0.2137], ["H", 0.7126, 0.2254, 0.2269], ["H", 0.1507, 0.5562, 0.2542], ["H", 0.9921, 0.2918, 0.9084], ["H", 0.554, 0.2263, 0.8893], ["H", 0.2847, 0.8468, 0.8685], ["H", 0.5174, 0.0721, 0.8832]]}, "definitions": "The barrier for holes is the channel's valence edge less the insulator's, and that for electrons is the insulator's conduction edge less the channel's. By our own rule, the glass's valence edge passes over one filled level for every 20 anions, which in oxides usually puts it 0.2 to 0.7 eV under the highest, and with nitrogen can put it further. Its conduction edge passes over up to as many empty levels that are spread over fewer than ten atoms.", "run_times": ["r²SCAN and HSE06 on the channel in our DFT code, 2 runs (3 to 12 atoms): 22 to 28 s each on 16 vCPUs (AMD EPYC, Intel Xeon).", "melt, quench and vibrations of the glass with PET-MAD, 6 runs (105 atoms): 2,410 to 2,754 s each on 4 vCPUs (AMD EPYC).", "r²SCAN relaxation of the glass in our DFT code, 6 runs (105 atoms): 123 to 707 s each on 16 vCPUs (AMD EPYC, Intel Xeon).", "levels of the glass in our DFT code, once with HSE06 and twice with dielectric-dependent PBE0, 6 runs (105 atoms): 325 to 522 s each on 16 vCPUs (AMD EPYC).", "melt and quench of the film with PET-MAD, 16 runs (132 atoms): 745 to 2,670 s each on 4 vCPUs (AMD EPYC, Intel Xeon).", "relaxation of the sheet on the film with PET-MAD and D3, 16 runs (168 atoms): 366 to 956 s each on 4 vCPUs (AMD EPYC, Intel Xeon).", "r²SCAN+rVV10 relaxation of the stack in our DFT code, 16 runs (168 atoms): 78 to 329 s each on 16 vCPUs (AMD EPYC, Intel Xeon)."]}